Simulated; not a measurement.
{"formula": "Y3Te2S", "space_group": "C2/m", "property": "band gap", "method": {"name": "HSE06, without phonons or spin–orbit coupling, but for the values that name the coupling", "program": "dft", "known_error": "In our tests HSE06 closed several narrow gaps, of up to 0.3 eV, and an optical one of 0.75 eV. A zero can also be false where the real crystal has a lower symmetry."}, "notes": ["The calculation keeps the crystal's symmetry, so it could miss a gap that needs orbitals or charges to order, or atoms to pair."], "values": {"band_gap_eV": 0.0, "band_gap_with_spin_orbit_eV": 0.0}, "structure": {"cell": {"a": 7.224, "b": 12.529, "c": 7.35, "beta": 109.15}, "sites": [["Y", "4i", 0.2079, 0, 0.7077], ["Y", "8j", 0.2472, 0.1801, 0.2843], ["Te", "2a", 0, 0, 0], ["Te", "2d", 0, 0.5, 0.5], ["Te", "4g", 0, 0.3424, 0], ["S", "4h", 0, 0.1684, 0.5]], "relaxed_in": "r²SCAN+rVV10", "starting_structure": "a calculated one from the Alexandria database"}, "ground_state": {"method": "r²SCAN+rVV10", "program": "dft", "energy_above_hull_meV_per_atom": 52, "band_gap_eV": 0.0, "band_gap_with_spin_orbit_eV": 0.0, "magnetic_order": "none"}, "notes_on_the_results": {"notes": ["When HSE06 is made self-consistent with spin–orbit coupling, there is still no gap."]}, "run_times": {"this_property": ["HSE06 single point with band energies (12 atoms, 60 k-points, bands at 8 k-points): 42 s on 16 vCPUs (AMD EPYC).", "r²SCAN+SOC single point with band energies (12 atoms, 100 k-points, with a search for the band edges over many further k-points): 25 s on 16 vCPUs (AMD EPYC).", "HSE06+SOC single point with band energies (12 atoms, 60 k-points, bands at 2 k-points): 3.9 min on 32 vCPUs (AMD EPYC).", "r²SCAN single point (12 atoms, 40 k-points): 10 s on 4 vCPUs (AMD EPYC).", "r²SCAN single point (12 atoms, 288 k-points): 13 s on 16 vCPUs (AMD EPYC).", "r²SCAN single point with band energies (12 atoms, 160 k-points, bands at 241 k-points): 22 s on 16 vCPUs (AMD EPYC).", "Together these used 2.5 vCPU-hours."]}}